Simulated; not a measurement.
{"film": "amorphous In–Ga–Zn oxide (In:Ga:Zn = 2:1:3)", "defect": "one H in an oxygen vacancy", "series": "Single H atoms in oxygen vacancies in amorphous In–Ga–Zn oxide (In:Ga:Zn = 2:1:3), from site to site", "method": "Plane-wave PAW DFT in our DFT code, at the one k-point (¼, ¼, ¼) and at the film's own fixed lattice. r²SCAN found the structures, with the middle of a smooth cutoff at 330 eV in the searches and then at 540 eV. HSE06, DD-PBE0 and HISS are single points at those structures, at 510 eV. DD-PBE0 has 1/ε∞ = 0.26 of exact exchange, by the film's calculated ε∞, and HISS is a double range-separated hybrid. An even number of electrons was relaxed without spin, and then tested for a lower magnetic state in r²SCAN, but in the hybrids only at saddles with a narrow gap. \"HSE06, relaxed\" is no single point, but has each structure converged again in HSE06. At each charge DFT relaxed starting structures about the site, and for a full shell that stayed there a learned potential proposed more. The lowest form at the site was taken, which needn't be the lowest in the cell. Where hops were searched, it then settled, step by step, into any lower minimum that it reaches with its electrons kept, either over less than 0.2 eV or, if that minimum is no hop away, by a way no higher than its lowest hop. Values are for the settled form unless they say otherwise. Only forms with the H on metal were searched, and a hydroxyl beside trapped electrons may lie lower. Further electrons count as the defect's if a metal within 4.2 Å of the H has a good share of them, so their trap may be a new bond beside it. Some starts at −1 moved metals or an O by 1 to 3 Å to make room for one, and how fast such a form arises is unknown. The learned potential followed up only the first round of those starts, and only where that gave a new or lower form. A formation energy has the Fermi level at the conduction edge, counts O from ½O₂ and H from ½H₂ at rest, and has Kumagai and Oba's correction for a charge's images. A level (q/q′) is the Fermi level at which those charges tie. Levels are counted from the same method's conduction edge in the perfect cell, with its atoms at rest, so a negative one is in the gap and a positive one in the band. That edge is at Γ, from a 2×2×2 mesh. Electrons that spread over more than a quarter of the atoms are the band's, and give no value. Atoms' shares and charges, lengths and harmonic wavenumbers are r²SCAN's. A free energy adds the ideal gas and three modes for each atom that comes or goes, and no other change in the film's vibrations or edges. To see whether the glass itself had relaxed, each full shell's form was undone, with any missing O put back in the best of up to 25 holes. A form one hop away wasn't, and may include such a gain. It's the end of one of the lowest few hops, and others may end lower. In, Ga and Zn count as bonded to O within 2.65, 2.35 and 2.5 Å, and to H within 2.45, 2.2 and 2.25. A bond to O is broken or made if it passes that by 0.15 Å on both sides. Coordinates are in Å from the O, the vacant site, the H or the middle of two H.", "film's_making": "The film is modelled by 7 cubic, periodic and stoichiometric cells of 162 atoms, with no surface and no hydrogen of their own. A learned potential cooled each from a melt, at 10 K/ps from 1,900 to 700 K, at no pressure. 3 more of this film's cells were dropped for beginning to crystallise. r²SCAN relaxed the cells to zero pressure, though a cube keeps a shear stress of about 1 GPa, and aged them: it put a vacancy (neutral, and +2) or a proton at each O, or a hydride beside each metal atom, relaxed, undid that and relaxed again, and kept any form that was over 0.04 eV lower with no O–O or metal–metal bond. A wider search can still find lower ones. A sputtered or ALD film isn't made so, and its structure may differ.", "known_errors": "At 34 sites r²SCAN's search was repeated with twice the effort and another seed. Of their 60 forms, 49 kept their energy within 0.05 eV. Seven came out lower, by up to 0.4 eV (about 30% of r²SCAN's gap), and four higher, by up to 0.75. Forms in five compositions were relaxed again in cells eight times as large, in r²SCAN at the lower cutoff and with no new search. Some bare vacancies then gave their electrons to the band, and fell by 0.4 to 1.5 eV (30% of r²SCAN's gap or more), so the small cell can hold forms that a film wouldn't. They were all three neutral ones whose filled level lay within 0.3 eV of the conduction edge, three of 13 from there to 0.7, and seven of nine at +1 within 0.6, but none of 13 deeper forms. With electrons kept at the defect, 39 levels moved by 0.05 eV (root mean square; 4% of that gap), and 81 formation energies by 0.06, but 20 others, in which more than five atoms move over 0.5 Å, by 0.18 (15%). At the same structures, 16 r²SCAN levels differed in VASP by 0.04 eV, and 40 formation energies by 0.07 (root mean squares; 3 and 5% of the gap). From each method's conduction edge, 29 levels lay on average 0.57 eV higher in r²SCAN than in the RPA with G₀W₀'s edge, and 0.40 higher in HSE06 (19 and 14% of G₀W₀'s gap). DD-PBE0's and HISS's differed from the RPA's by 2 and 5% of it (root mean squares), though their gaps are 17% wider. Those tests were made before starts that rearrange the film were added at −1. With about twice the starts, that form's energy then stayed within 0.05 eV at 11 of 16 sites, fell at two, by up to 0.7 eV (about half of r²SCAN's gap), and rose at three, by up to 0.5. In cells eight times as large, 20 forms with two electrons trapped beside one H were relaxed again too. Five of the nine whose filled level lay over r²SCAN's conduction edge or within 0.3 eV of it gave them to the band, but none of 11 deeper ones. With their electrons kept, their levels moved by 0.05 eV (root mean square; 3% of r²SCAN's gap). ", "lab_check": "We found no measured thermodynamic level or formation energy of this defect in an amorphous film, so those and their trends with composition are unchecked. In crystalline ZnO, r²SCAN makes H on an O site a shallow donor, as is observed. Five of hydrogen's harmonic wavenumbers in crystalline ZnO and In₂O₃ were 5.3% from measured ones in r²SCAN (root mean square, with the stretches' anharmonicity taken out), which just misses our bar of 5%. This defect's two were 8% low and 5% high. HSE06's gap of amorphous InGaZnO₄ is 21% under measured ones, and DD-PBE0's and HISS's are 8 to 9% over.", "cell": {"atoms": "In24 Ga12 Zn36 O90", "side_Å": 12.56, "film's_density_g/cm³": 6.06}, "site": "cell 1, site 117 (In2Zn), an O that was chosen at random, apart from its cell's others", "that_O_in_the_perfect_film": {"its_metals_(and_how_many_O_each_has)": "Zn at 1.89 Å (4 O), In at 2.05 Å (6 O), In at 2.12 Å (6 O)", "Bader_charge_e": -1.28, "electron's_potential_energy_over_the_mean_at_O_eV": 0.83, "atoms_within_3.5_Å_xyz": "O 0.00 0.00 0.00; Zn 1.73 0.41 0.64; In 0.51 -1.27 -1.53; In -1.25 0.03 1.71; O -1.29 2.16 1.31; O 0.57 0.59 -2.76; O -2.89 0.15 0.15; O 2.65 -0.63 -1.01; O 1.82 2.33 0.14; O 0.84 -2.95 -0.13; O -1.54 -2.00 1.88; O 0.34 0.24 3.15; In 0.92 2.55 -1.79; O -1.65 -1.50 -2.52; Zn -2.98 -1.35 -1.05; O 3.00 -0.65 1.58; Zn 0.39 3.26 1.13; In -2.73 2.11 -0.56"}, "cell's_gap_eV": {"r²SCAN": 0.93, "HSE06": 2.02, "DD-PBE0": 2.81, "HISS": 2.91, "HSE06, relaxed": 2.08}, "calculated_static_permittivity_in_the_correction": 14.4, "charges": [{"charge": "+1", "starting_structures": "28", "hydrogen_is": "H on metal", "hydrogen": [{"nearest_O_Å": 2.767, "its_metals": "Zn at 1.77 Å (4 O), In at 1.95 Å (5 O), In at 2.29 Å (5 O)", "Bader_charge_e": -0.48}], "from_the_chosen_site_Å": 0.17, "film's_change": {"furthest_move": "O by 0.49 Å", "bonds_broken": "1 In–O", "bonds_made": "1 Zn–O"}, "atoms_within_3.5_Å_xyz": "H 0.00 0.00 0.00; Zn 1.46 0.55 0.83; In 0.47 -1.13 -1.52; In -1.43 0.25 1.78; O 2.53 -0.48 -1.00; O 0.46 0.55 2.72; O 0.46 0.73 -2.68; O 0.73 -2.73 -0.10; O -2.89 0.29 0.11; O 1.67 2.39 0.12; O -1.37 2.31 1.20; O -1.58 -1.79 1.84; O -1.71 -1.35 -2.49; O 2.90 -0.52 1.55; In 0.84 2.77 -1.83; Zn -3.08 -1.23 -1.05", "H's_wavenumbers_cm⁻¹": [1216, 1070, 693], "formation_energy_eV": {"r²SCAN": 2.39, "HSE06": 2.36, "DD-PBE0": 2.71, "HISS": 2.99, "HSE06, relaxed": 2.38}, "of_which_the_images'_correction_in_r²SCAN_eV": 0.11, "a_lower_form_one_hop_away": {"hop": "from H on metal to a hydroxyl", "barrier_in_r²SCAN_eV": 1.52, "formation_energy_eV": {"r²SCAN": 1.98, "HSE06": 1.95, "DD-PBE0": 2.34, "HISS": 2.83, "HSE06, relaxed": 1.98}}, "to_add_for_a_free_energy_eV": {"for its O, against 0.2 bar of O₂": {"100 °C": -0.39}, "for its H, against 0.05 bar of H₂": {"100 °C": 0.3}, "note": "Those two gases can't be in equilibrium together. In H₂, water sets a far lower potential for O, which wasn't calculated."}}, {"charge": "0", "starting_structures": "6, of which 4 gave electrons to the conduction band", "hydrogen_is": "H on metal", "hydrogen": [{"nearest_O_Å": 2.718, "its_metals": "Zn at 1.70 Å (3 O), In at 2.02 Å (4 O), In at 2.32 Å (5 O)", "Bader_charge_e": -0.45}], "trapped_electrons": {"of_the_highest_filled_level": "In with 4 O has 18% (and gains 0.35 e), In with 4 O has 14% (and gains 0.38 e)", "closest_of_those_metals": "In–In at 3.38 Å, against 3.47 in the perfect film"}, "from_the_chosen_site_Å": 0.3, "film's_change": {"furthest_move": "O by 2.09 Å", "move_over_0.5_Å": "1 O and 1 Zn", "bonds_broken": "4 In–O and 1 Zn–O", "bonds_made": "5 Zn–O"}, "trapped_electrons'_Kohn–Sham_level_eV": {"r²SCAN": -0.27, "HSE06": -0.81, "DD-PBE0": -1.54, "HISS": -1.36, "HSE06, relaxed": -0.78}, "formation_energy_eV": {"r²SCAN": 4.74, "HSE06": 4.6, "DD-PBE0": 4.64, "HISS": 5.07, "HSE06, relaxed": 4.59}}, {"charge": "−1", "starting_structures": "66, of which 48 gave electrons to the conduction band and 1 trapped their charge elsewhere in the film", "hydrogen_is": "H on metal", "hydrogen": [{"nearest_O_Å": 2.732, "its_metals": "Zn at 1.61 Å (3 O), In at 2.11 Å (5 O), In at 2.33 Å (4 O)", "Bader_charge_e": -0.48}], "trapped_electrons": {"of_the_highest_filled_level": "In with 4 O has 17% (and gains 0.63 e), In with 4 O has 15% (and gains 0.52 e)", "closest_of_those_metals": "In–In at 2.98 Å, against 3.47 in the perfect film"}, "from_the_chosen_site_Å": 0.31, "film's_change": {"furthest_move": "O by 2.17 Å", "move_over_0.5_Å": "1 O and 1 Zn", "bonds_broken": "4 In–O and 1 Zn–O", "bonds_made": "5 Zn–O"}, "atoms_within_3.5_Å_xyz": "H 0.00 0.00 0.00; Zn 1.55 0.35 0.30; In -1.39 0.07 1.58; In 0.19 -1.47 -1.80; O -1.34 2.13 1.06; O 1.70 2.27 -0.12; O -2.86 0.11 -0.14; O 2.50 -0.65 -1.25; O 0.39 0.49 -2.86; O 0.22 0.23 2.94; O -1.60 -1.96 1.63; O 2.84 -0.64 1.30; In 0.81 2.58 -2.05; Zn 0.32 3.28 0.87; In -0.91 -3.34 0.24", "H's_wavenumbers_cm⁻¹": [1578, 818, 605], "trapped_electrons'_Kohn–Sham_level_eV": {"r²SCAN": -0.34, "HSE06": -0.95, "DD-PBE0": -1.68, "HISS": -1.49, "HSE06, relaxed": -1.02}, "formation_energy_eV": {"r²SCAN": 4.73, "HSE06": 4.29, "DD-PBE0": 3.98, "HISS": 4.34, "HSE06, relaxed": 4.25}, "of_which_the_images'_correction_in_r²SCAN_eV": 0.01, "to_add_for_a_free_energy_eV": {"for its O, against 0.2 bar of O₂": {"100 °C": -0.39}, "for its H, against 0.05 bar of H₂": {"100 °C": 0.3}, "note": "Those two gases can't be in equilibrium together. In H₂, water sets a far lower potential for O, which wasn't calculated."}}], "level_(+1/−1)_from_the_conduction_edge_eV": {"r²SCAN": 1.17, "HSE06": 0.97, "DD-PBE0": 0.63, "HISS": 0.67, "HSE06, relaxed": 0.94}, "that_level_with_the_lower_forms_one_hop_away_eV": {"r²SCAN": 1.37, "HSE06": 1.17, "DD-PBE0": 0.82, "HISS": 0.75, "HSE06, relaxed": 1.14}, "stable_charge_at_the_conduction_edge,_before_any_hop": {"r²SCAN": "+1", "HSE06": "+1", "DD-PBE0": "+1", "HISS": "+1", "HSE06, relaxed": "+1"}, "those_methods_agree_on_it": true, "formation_energy_of_this_site's_vacancy_with_no_H,_before_any_settling_elsewhere,_by_charge_eV": {"+2": {"r²SCAN": 2.69, "HSE06": 2.83, "DD-PBE0": 3.54, "HISS": 3.93, "HSE06, relaxed": 2.89}, "0": {"r²SCAN": 3.36, "HSE06": 3.17, "DD-PBE0": 3.23, "HISS": 3.72, "HSE06, relaxed": 3.16}}, "energy_of_filling_it_from_H₂,_for_each_H,_with_electrons_at_the_conduction_edge_eV": {"from charge 0 to +1": {"r²SCAN": -0.98, "HSE06": -0.82, "DD-PBE0": -0.52, "HISS": -0.73, "HSE06, relaxed": -0.79}, "from charge +2 to +1": {"r²SCAN": -0.31, "HSE06": -0.48, "DD-PBE0": -0.83, "HISS": -0.94, "HSE06, relaxed": -0.51}}, "notes": ["At charge 0, in r²SCAN, the highest filled level lies over the conduction edge or within 0.6 eV of it, so in a larger cell the band may take its electrons.", "At charge −1, the film doesn't go back once the defect is undone, but in r²SCAN stays 0.34 eV over where it began."], "note_on_the_runs": "A run of rough relaxations has up to four, with the time of all and the steps of the longest.", "run_times": ["rough r²SCAN relaxations of a search, in our DFT code, 11 runs (162 atoms): 57 to 242 s each on 8 vCPUs (AMD EPYC).", "relaxations with a learned potential, and not DFT, 2 runs (162 atoms): 7 to 10 s each on one shared H100.", "rough r²SCAN relaxations of a search, in our DFT code, 29 runs (162 atoms): 136 to 2,385 s each on 4 vCPUs (AMD EPYC, Intel Xeon).", "r²SCAN relaxation and single point, in our DFT code, 4 runs (162 atoms): 151 to 1,871 s each on 8 vCPUs (AMD EPYC, Intel Xeon).", "single points in HSE06, DD-PBE0, HISS, with the search for lower states, in our DFT code (162 atoms): 529 s on 16 vCPUs (AMD EPYC).", "HSE06 relaxation and single point, in our DFT code (162 atoms): 334 s on 16 vCPUs (AMD EPYC).", "r²SCAN force constants by finite differences, in our DFT code, 3 runs (162 atoms): 144 to 375 s each on 8 vCPUs (AMD EPYC, Intel Xeon).", "single points in HSE06, DD-PBE0, HISS, with the search for lower states, in our DFT code, 2 runs (162 atoms): 42 to 201 s each on one H100.", "HSE06 relaxation and single point, in our DFT code, 2 runs (162 atoms): 30 to 68 s each on one H100.", "the molecule O₂ in each method, in our DFT code (2 atoms): 46 s on one H200.", "the molecule H₂ in each method, in our DFT code (2 atoms): 46 s on one H200.", "rough r²SCAN relaxations of a search, in our DFT code (162 atoms): 9 s on one H200.", "r²SCAN relaxation and single point, in our DFT code (162 atoms): 15 s on one H200.", "single points in HSE06, DD-PBE0, HISS, with the search for lower states, in our DFT code (162 atoms): 49 s on one H200.", "HSE06 relaxation and single point, in our DFT code (162 atoms): 23 s on one H200.", "single points in r²SCAN, HSE06, DD-PBE0, HISS, with the search for lower states, in our DFT code (162 atoms): 124 s on one H200.", "single points in HSE06, with the search for lower states, in our DFT code (162 atoms): 36 s on one H200."]}